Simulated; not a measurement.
{"formula": "Cs2TiF6", "space_group": "Fm-3m", "property": "orbital make-up of the electronic states", "method": {"name": "r²SCAN, with Löwdin's projections of the states", "program": "our DFT code", "known_error": "In our tests on 61 crystals, our DFT code and VASP agreed within 0.05 eV on a centre and 1 point on a share nine times in ten, but another choice of orbitals often changes a share by 10 to 60% of itself, and typically moves a centre by 0.1 eV, or by 0.3 for an early metal's d and 0.7 for a metal's p."}, "notes": ["Our DFT code projects the states on free atoms' orbitals, made orthogonal by Löwdin's method, and our own script averages over energy, so counts and shares are approximate.", "A shell's centre is the mean energy of the middle 80% of its filled states, over all its element's atoms, and its marks are the means around their 10% and 90% points. Its count includes its share of the bonds, so a formally empty shell has one too.", "What a shell has below the lowest energy that is counted, as in the 2s bands of N, O and F, is left out, so its count can be short.", "Energies are from the valence-band top, and states are counted down to −12 eV, or −17 for Cs 5p. A shell may have gaps between its marks, so its centre is a mean and needn't be a level. Weight in a distant band can pull a mark far out, and the centre too.", "The shares of the highest filled and the lowest empty state are means over any states that are degenerate with them. Those within 0.3 eV can differ, since a flatter band nearby can outweigh that state.", "The rest of the states lies in shells that aren't named, such as most elements' outer s, or in no orbital, as between the atoms. Most metals' empty p shells aren't projected on, so their neighbours' counts and shares take in part of that weight.", "The empty d shell of Cs isn't projected on, so the other atoms' shares take in part of that weight.", "These states are calculated without spin–orbit coupling, which would split Cs 5p.", "The remaining notes are on the crystal's structure and ground state.", "The gap of a halide in r²SCAN is typically 25 to 35% too narrow, by our tests."], "structure": {"cell": {"a": 9.034}, "sites": [["Cs", "8c", 0.25, 0.25, 0.25], ["Ti", "4a", 0, 0, 0], ["F", "24e", 0.2074, 0, 0]], "relaxed_in": "r²SCAN", "starting_structure": "a calculated one from the Materials Cloud three-dimensional crystals database, as copied in the data set Massive Atomic Diversity"}, "values": {"filled_shells": {"Cs 5p": {"electrons_per_atom": 6.0, "centre_eV": -3.84, "lower_mark_eV": -4.1, "upper_mark_eV": -2.5}, "Ti 3d": {"electrons_per_atom": 1.8, "centre_eV": -2.13, "lower_mark_eV": -2.9, "upper_mark_eV": -1.7}, "F 2p": {"electrons_per_atom": 5.6, "centre_eV": -0.98, "lower_mark_eV": -2.3, "upper_mark_eV": 0.0}}, "shares_within_0.3_eV_of_the_valence_band_top_percent": {"F 2p": 98, "the rest": 2}, "shares_within_0.3_eV_of_the_conduction_band_bottom_percent": {"Ti 3d": 81, "F 2p": 16, "the rest": 3}, "shares_of_the_highest_filled_state_percent": {"F 2p": 100}, "shares_of_the_lowest_empty_state_percent": {"Ti 3d": 81, "F 2p": 14, "the rest": 5}}, "ground_state": {"method": "r²SCAN", "program": "our DFT code", "energy_above_hull_meV_per_atom": 7, "magnetic_order": "none"}, "notes_on_the_results": {"notes": ["The highest energy at which Cs 5p holds most of the states is −3.48 eV, and the next band begins 1.05 eV above that.", "The remaining notes are on the crystal's structure and ground state.", "The crystal lies 7 meV per atom above another structure of this formula, a measured one (COD 1567265) in space group P-3m1."]}, "run_times": {"this_property": ["Our DFT code, r²SCAN single point with density of states (9 atoms, 5×5×5 k-mesh, 11×11×11 k-mesh for the density of states): 6 s on 16 vCPUs (AMD EPYC)."]}}